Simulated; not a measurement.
{"series": "A film of a polar (Pca2₁) fluorite-type crystal (001), 8 cation planes thick, at the polar bulk's lattice, between N-ended NbN(111) electrodes", "what_changes": "the film", "about": "These values are gathered from the members' own records, and the series may have further members that aren't given here. A pair of members is compared in the methods that have both. The methods disagree on it if two put it in opposite orders, each by more than any stated margin, and it's otherwise too close to tell if one is within that margin. Signs are counted likewise. A percentage is null where the mean size is within the margin. Agreement between methods doesn't show that they're right.", "quantities": [{"quantity": "the electron barrier at the top electrode, with the polarisation pointing towards it, with HSE06's band edges, in eV", "methods_and_checks": ["Each is a shorted, periodic stack at 0 K, relaxed in r²SCAN+rVV10 in VASP from one domain, with interfaces that the learned potential PET-MAD proposed. The other methods are single points on that structure. The electrodes are strained onto the film, by amounts and in cells that can differ between members. An alloy is one ordered arrangement. A stack with an electrode of pure Fe, Co or Ni has collinear spin, and any other has no spin, even if it's magnetic. A barrier is the distance from the Fermi level to the film's band edge, extrapolated to its outermost cations along the straight line of the electrostatic potential at its middle's atoms, whose slope is the field. In a polar (001) fluorite that line is fitted with a tail from each face, which falls to 31% a plane, so its field is the one that the middle would have without the faces' distortions. The values with HSE06's edges are r²SCAN+rVV10's, moved by HSE06's shift of the edge in the film's bulk, so for one bulk their changes are r²SCAN+rVV10's own. These ideal interfaces miss our marks against measured ones, which are rough, oxidised and full of defects. Our 52 barriers with HSE06's edges are a mean of 0.6 eV (28%) off, counting three that we couldn't calculate as wholly wrong, and their changes between electrodes 0.47 eV (94%), with 71% of signs right. In GaN the Fermi level always came out too near the valence band, by up to 1.2 eV. In our own tests, HSE06 in the whole stack differed from its edges alone by a mean of 0.15 eV, and by up to 0.7 (25%). An electrode twice as thick moved two stacks' barriers by up to 0.07 eV (3%), and Quantum ESPRESSO matched VASP's PBEsol barriers to a mean of 0.01 eV (under 1%). Faces of nearly the same energy can have very different barriers, and the search can miss a lower one. Between HfO₂, Hf₀.₅Zr₀.₅O₂ and ZrO₂ on one electrode, beyond the usual shift between those films, 30% of the barriers differed by over 0.25 eV (14% of their mean), and the worst by 2.5 eV, which can reverse the change on switching. So such a difference may come from the face that was found, and not from the film or electrode."], "members": [{"member": "HfO₂", "note": "Its cell has 79 Å², with an electrode strained by up to 3%. The film is reconstructed at both faces, which can move a barrier by several tenths of an eV. It has doubts on a distorted electrode.", "HSE06's edges on r²SCAN+rVV10's line-up": 4.79}, {"member": "Hf₀.₅Zr₀.₅O₂", "note": "Its cell has 79 Å², with an electrode strained by up to 3%. The film is reconstructed at both faces, which can move a barrier by several tenths of an eV. It has doubts on a distorted electrode.", "HSE06's edges on r²SCAN+rVV10's line-up": 4.17}]}, {"quantity": "the electron barrier at the top electrode, with the polarisation pointing towards it, in eV", "methods_and_checks": ["Each is a shorted, periodic stack at 0 K, relaxed in r²SCAN+rVV10 in VASP from one domain, with interfaces that the learned potential PET-MAD proposed. The other methods are single points on that structure. The electrodes are strained onto the film, by amounts and in cells that can differ between members. An alloy is one ordered arrangement. A stack with an electrode of pure Fe, Co or Ni has collinear spin, and any other has no spin, even if it's magnetic. A barrier is the distance from the Fermi level to the film's band edge, extrapolated to its outermost cations along the straight line of the electrostatic potential at its middle's atoms, whose slope is the field. In a polar (001) fluorite that line is fitted with a tail from each face, which falls to 31% a plane, so its field is the one that the middle would have without the faces' distortions. These ideal interfaces miss our marks against measured ones, which are rough, oxidised and full of defects. Our 52 barriers with HSE06's edges are a mean of 0.6 eV (28%) off, counting three that we couldn't calculate as wholly wrong, and their changes between electrodes 0.47 eV (94%), with 71% of signs right. In GaN the Fermi level always came out too near the valence band, by up to 1.2 eV. In our own tests, HSE06 in the whole stack differed from its edges alone by a mean of 0.15 eV, and by up to 0.7 (25%). An electrode twice as thick moved two stacks' barriers by up to 0.07 eV (3%), and Quantum ESPRESSO matched VASP's PBEsol barriers to a mean of 0.01 eV (under 1%). Faces of nearly the same energy can have very different barriers, and the search can miss a lower one. Between HfO₂, Hf₀.₅Zr₀.₅O₂ and ZrO₂ on one electrode, beyond the usual shift between those films, 30% of the barriers differed by over 0.25 eV (14% of their mean), and the worst by 2.5 eV, which can reverse the change on switching. So such a difference may come from the face that was found, and not from the film or electrode."], "members": [{"member": "HfO₂", "note": "Its cell has 79 Å², with an electrode strained by up to 3%. The film is reconstructed at both faces, which can move a barrier by several tenths of an eV. It has doubts on a distorted electrode.", "r²SCAN+rVV10": 4.37, "PBEsol": 3.98, "LDA": 3.86, "RPBE": 4.11, "TASK": 5.07}, {"member": "Hf₀.₅Zr₀.₅O₂", "note": "Its cell has 79 Å², with an electrode strained by up to 3%. The film is reconstructed at both faces, which can move a barrier by several tenths of an eV. It has doubts on a distorted electrode.", "r²SCAN+rVV10": 3.75, "PBEsol": 3.38, "LDA": 3.32, "RPBE": 3.45, "TASK": 4.26}], "agreement": {"margin": 0.05, "all methods": {"on_each_member's_sign": {"agree": 2, "disagree": 0}, "on_each_pair's_order": {"agree": 1, "disagree": 0}}, "PBEsol against r²SCAN+rVV10": {"on_each_member's_sign": {"agree": 2, "disagree": 0}, "on_each_pair's_order": {"agree": 1, "disagree": 0}, "mean_difference": -0.38, "mean_absolute_difference_as_percent_of_the_mean_size": 9.4, "mean_absolute_difference_in_changes_between_members_as_percent_of_their_mean_size": 3.2}, "LDA against r²SCAN+rVV10": {"on_each_member's_sign": {"agree": 2, "disagree": 0}, "on_each_pair's_order": {"agree": 1, "disagree": 0}, "mean_difference": -0.47, "mean_absolute_difference_as_percent_of_the_mean_size": 11.6, "mean_absolute_difference_in_changes_between_members_as_percent_of_their_mean_size": 12.9}, "RPBE against r²SCAN+rVV10": {"on_each_member's_sign": {"agree": 2, "disagree": 0}, "on_each_pair's_order": {"agree": 1, "disagree": 0}, "mean_difference": -0.28, "mean_absolute_difference_as_percent_of_the_mean_size": 6.9, "mean_absolute_difference_in_changes_between_members_as_percent_of_their_mean_size": 6.5}, "TASK against r²SCAN+rVV10": {"on_each_member's_sign": {"agree": 2, "disagree": 0}, "on_each_pair's_order": {"agree": 1, "disagree": 0}, "mean_difference": 0.605, "mean_absolute_difference_as_percent_of_the_mean_size": 14.9, "mean_absolute_difference_in_changes_between_members_as_percent_of_their_mean_size": 30.6}}}, {"quantity": "the electron barrier at the top electrode, with the polarisation pointing away from it, with HSE06's band edges, in eV", "methods_and_checks": ["Each is a shorted, periodic stack at 0 K, relaxed in r²SCAN+rVV10 in VASP from one domain, with interfaces that the learned potential PET-MAD proposed. The other methods are single points on that structure. The electrodes are strained onto the film, by amounts and in cells that can differ between members. An alloy is one ordered arrangement. A stack with an electrode of pure Fe, Co or Ni has collinear spin, and any other has no spin, even if it's magnetic. A barrier is the distance from the Fermi level to the film's band edge, extrapolated to its outermost cations along the straight line of the electrostatic potential at its middle's atoms, whose slope is the field. In a polar (001) fluorite that line is fitted with a tail from each face, which falls to 31% a plane, so its field is the one that the middle would have without the faces' distortions. The values with HSE06's edges are r²SCAN+rVV10's, moved by HSE06's shift of the edge in the film's bulk, so for one bulk their changes are r²SCAN+rVV10's own. These ideal interfaces miss our marks against measured ones, which are rough, oxidised and full of defects. Our 52 barriers with HSE06's edges are a mean of 0.6 eV (28%) off, counting three that we couldn't calculate as wholly wrong, and their changes between electrodes 0.47 eV (94%), with 71% of signs right. In GaN the Fermi level always came out too near the valence band, by up to 1.2 eV. In our own tests, HSE06 in the whole stack differed from its edges alone by a mean of 0.15 eV, and by up to 0.7 (25%). An electrode twice as thick moved two stacks' barriers by up to 0.07 eV (3%), and Quantum ESPRESSO matched VASP's PBEsol barriers to a mean of 0.01 eV (under 1%). Faces of nearly the same energy can have very different barriers, and the search can miss a lower one. Between HfO₂, Hf₀.₅Zr₀.₅O₂ and ZrO₂ on one electrode, beyond the usual shift between those films, 30% of the barriers differed by over 0.25 eV (14% of their mean), and the worst by 2.5 eV, which can reverse the change on switching. So such a difference may come from the face that was found, and not from the film or electrode."], "members": [{"member": "HfO₂", "note": "Its cell has 79 Å², with an electrode strained by up to 3%. The film is reconstructed at both faces, which can move a barrier by several tenths of an eV. It has doubts on a distorted electrode.", "HSE06's edges on r²SCAN+rVV10's line-up": 3.34}, {"member": "Hf₀.₅Zr₀.₅O₂", "note": "Its cell has 79 Å², with an electrode strained by up to 3%. The film is reconstructed at both faces, which can move a barrier by several tenths of an eV. It has doubts on a distorted electrode.", "HSE06's edges on r²SCAN+rVV10's line-up": 2.38}]}, {"quantity": "the electron barrier at the top electrode, with the polarisation pointing away from it, in eV", "methods_and_checks": ["Each is a shorted, periodic stack at 0 K, relaxed in r²SCAN+rVV10 in VASP from one domain, with interfaces that the learned potential PET-MAD proposed. The other methods are single points on that structure. The electrodes are strained onto the film, by amounts and in cells that can differ between members. An alloy is one ordered arrangement. A stack with an electrode of pure Fe, Co or Ni has collinear spin, and any other has no spin, even if it's magnetic. A barrier is the distance from the Fermi level to the film's band edge, extrapolated to its outermost cations along the straight line of the electrostatic potential at its middle's atoms, whose slope is the field. In a polar (001) fluorite that line is fitted with a tail from each face, which falls to 31% a plane, so its field is the one that the middle would have without the faces' distortions. These ideal interfaces miss our marks against measured ones, which are rough, oxidised and full of defects. Our 52 barriers with HSE06's edges are a mean of 0.6 eV (28%) off, counting three that we couldn't calculate as wholly wrong, and their changes between electrodes 0.47 eV (94%), with 71% of signs right. In GaN the Fermi level always came out too near the valence band, by up to 1.2 eV. In our own tests, HSE06 in the whole stack differed from its edges alone by a mean of 0.15 eV, and by up to 0.7 (25%). An electrode twice as thick moved two stacks' barriers by up to 0.07 eV (3%), and Quantum ESPRESSO matched VASP's PBEsol barriers to a mean of 0.01 eV (under 1%). Faces of nearly the same energy can have very different barriers, and the search can miss a lower one. Between HfO₂, Hf₀.₅Zr₀.₅O₂ and ZrO₂ on one electrode, beyond the usual shift between those films, 30% of the barriers differed by over 0.25 eV (14% of their mean), and the worst by 2.5 eV, which can reverse the change on switching. So such a difference may come from the face that was found, and not from the film or electrode."], "members": [{"member": "HfO₂", "note": "Its cell has 79 Å², with an electrode strained by up to 3%. The film is reconstructed at both faces, which can move a barrier by several tenths of an eV. It has doubts on a distorted electrode.", "r²SCAN+rVV10": 2.92, "PBEsol": 2.64, "LDA": 2.54, "RPBE": 2.74, "TASK": 3.48}, {"member": "Hf₀.₅Zr₀.₅O₂", "note": "Its cell has 79 Å², with an electrode strained by up to 3%. The film is reconstructed at both faces, which can move a barrier by several tenths of an eV. It has doubts on a distorted electrode.", "r²SCAN+rVV10": 1.96, "PBEsol": 1.73, "LDA": 1.69, "RPBE": 1.79, "TASK": 2.33}], "agreement": {"margin": 0.05, "all methods": {"on_each_member's_sign": {"agree": 2, "disagree": 0}, "on_each_pair's_order": {"agree": 1, "disagree": 0}}, "PBEsol against r²SCAN+rVV10": {"on_each_member's_sign": {"agree": 2, "disagree": 0}, "on_each_pair's_order": {"agree": 1, "disagree": 0}, "mean_difference": -0.255, "mean_absolute_difference_as_percent_of_the_mean_size": 10.5, "mean_absolute_difference_in_changes_between_members_as_percent_of_their_mean_size": 5.2}, "LDA against r²SCAN+rVV10": {"on_each_member's_sign": {"agree": 2, "disagree": 0}, "on_each_pair's_order": {"agree": 1, "disagree": 0}, "mean_difference": -0.325, "mean_absolute_difference_as_percent_of_the_mean_size": 13.3, "mean_absolute_difference_in_changes_between_members_as_percent_of_their_mean_size": 11.5}, "RPBE against r²SCAN+rVV10": {"on_each_member's_sign": {"agree": 2, "disagree": 0}, "on_each_pair's_order": {"agree": 1, "disagree": 0}, "mean_difference": -0.175, "mean_absolute_difference_as_percent_of_the_mean_size": 7.2, "mean_absolute_difference_in_changes_between_members_as_percent_of_their_mean_size": 1.0}, "TASK against r²SCAN+rVV10": {"on_each_member's_sign": {"agree": 2, "disagree": 0}, "on_each_pair's_order": {"agree": 1, "disagree": 0}, "mean_difference": 0.465, "mean_absolute_difference_as_percent_of_the_mean_size": 19.1, "mean_absolute_difference_in_changes_between_members_as_percent_of_their_mean_size": 19.8}}}, {"quantity": "the upward polarisation in the film's middle, as a share of the bulk's at the same strain, after relaxing from the upward state", "methods_and_checks": ["Each is a shorted, periodic stack at 0 K, relaxed in r²SCAN+rVV10 in VASP from one domain, with interfaces that the learned potential PET-MAD proposed. The other methods are single points on that structure. The electrodes are strained onto the film, by amounts and in cells that can differ between members. An alloy is one ordered arrangement. A stack with an electrode of pure Fe, Co or Ni has collinear spin, and any other has no spin, even if it's magnetic. The barriers' changes on switching also miss our mark. Eight are a mean of 0.7 eV (130%) from measured ones, which is worse than guessing no change. SrRuO₃'s screening length on BaTiO₃ is 2.1 and 3.4 times two measured ones. An electrode twice as thick moved two stacks' changes by 0.05 eV (14 and 10%). Faces of nearly the same energy can have very different barriers, and the search can miss a lower one. Between HfO₂, Hf₀.₅Zr₀.₅O₂ and ZrO₂ on one electrode, beyond the usual shift between those films, 30% of the barriers differed by over 0.25 eV (14% of their mean), and the worst by 2.5 eV, which can reverse the change on switching. So such a difference may come from the face that was found, and not from the film or electrode."], "members": [{"member": "HfO₂", "note": "Its cell has 79 Å², with an electrode strained by up to 3%. The film is reconstructed at both faces, which can move a barrier by several tenths of an eV. It has doubts on a distorted electrode.", "r²SCAN+rVV10": 1.19}, {"member": "Hf₀.₅Zr₀.₅O₂", "note": "Its cell has 79 Å², with an electrode strained by up to 3%. The film is reconstructed at both faces, which can move a barrier by several tenths of an eV. It has doubts on a distorted electrode.", "r²SCAN+rVV10": 1.3}]}, {"quantity": "the top electrode's electron barrier with the polarisation pointing away from it, less that with it pointing towards it, in eV", "methods_and_checks": ["Each is a shorted, periodic stack at 0 K, relaxed in r²SCAN+rVV10 in VASP from one domain, with interfaces that the learned potential PET-MAD proposed. The other methods are single points on that structure. The electrodes are strained onto the film, by amounts and in cells that can differ between members. An alloy is one ordered arrangement. A stack with an electrode of pure Fe, Co or Ni has collinear spin, and any other has no spin, even if it's magnetic. A barrier is the distance from the Fermi level to the film's band edge, extrapolated to its outermost cations along the straight line of the electrostatic potential at its middle's atoms, whose slope is the field. In a polar (001) fluorite that line is fitted with a tail from each face, which falls to 31% a plane, so its field is the one that the middle would have without the faces' distortions. A cubic electrode on a perovskite starts from one registry in both polarities, and otherwise each polarity has its own lowest interfaces. A change in their bonding can outweigh the imperfect screening, and reverse the sign. The barriers' changes on switching also miss our mark. Eight are a mean of 0.7 eV (130%) from measured ones, which is worse than guessing no change. SrRuO₃'s screening length on BaTiO₃ is 2.1 and 3.4 times two measured ones. An electrode twice as thick moved two stacks' changes by 0.05 eV (14 and 10%). Faces of nearly the same energy can have very different barriers, and the search can miss a lower one. Between HfO₂, Hf₀.₅Zr₀.₅O₂ and ZrO₂ on one electrode, beyond the usual shift between those films, 30% of the barriers differed by over 0.25 eV (14% of their mean), and the worst by 2.5 eV, which can reverse the change on switching. So such a difference may come from the face that was found, and not from the film or electrode."], "members": [{"member": "HfO₂", "note": "Its cell has 79 Å², with an electrode strained by up to 3%. The film is reconstructed at both faces, which can move a barrier by several tenths of an eV. It has doubts on a distorted electrode.", "r²SCAN+rVV10": -1.46, "PBEsol": -1.34, "LDA": -1.32, "RPBE": -1.38, "TASK": -1.59}, {"member": "Hf₀.₅Zr₀.₅O₂", "note": "Its cell has 79 Å², with an electrode strained by up to 3%. The film is reconstructed at both faces, which can move a barrier by several tenths of an eV. It has doubts on a distorted electrode.", "r²SCAN+rVV10": -1.79, "PBEsol": -1.65, "LDA": -1.63, "RPBE": -1.67, "TASK": -1.93}], "agreement": {"margin": 0.05, "all methods": {"on_each_member's_sign": {"agree": 2, "disagree": 0}, "on_each_pair's_order": {"agree": 1, "disagree": 0}}, "PBEsol against r²SCAN+rVV10": {"on_each_member's_sign": {"agree": 2, "disagree": 0}, "on_each_pair's_order": {"agree": 1, "disagree": 0}, "mean_difference": 0.13, "mean_absolute_difference_as_percent_of_the_mean_size": 8.0, "mean_absolute_difference_in_changes_between_members_as_percent_of_their_mean_size": 6.1}, "LDA against r²SCAN+rVV10": {"on_each_member's_sign": {"agree": 2, "disagree": 0}, "on_each_pair's_order": {"agree": 1, "disagree": 0}, "mean_difference": 0.15, "mean_absolute_difference_as_percent_of_the_mean_size": 9.2, "mean_absolute_difference_in_changes_between_members_as_percent_of_their_mean_size": 6.1}, "RPBE against r²SCAN+rVV10": {"on_each_member's_sign": {"agree": 2, "disagree": 0}, "on_each_pair's_order": {"agree": 1, "disagree": 0}, "mean_difference": 0.1, "mean_absolute_difference_as_percent_of_the_mean_size": 6.2, "mean_absolute_difference_in_changes_between_members_as_percent_of_their_mean_size": 12.1}, "TASK against r²SCAN+rVV10": {"on_each_member's_sign": {"agree": 2, "disagree": 0}, "on_each_pair's_order": {"agree": 1, "disagree": 0}, "mean_difference": -0.135, "mean_absolute_difference_as_percent_of_the_mean_size": 8.3, "mean_absolute_difference_in_changes_between_members_as_percent_of_their_mean_size": 3.0}}}, {"quantity": "the top electrode's effective screening length, in Å", "methods_and_checks": ["Each is a shorted, periodic stack at 0 K, relaxed in r²SCAN+rVV10 in VASP from one domain, with interfaces that the learned potential PET-MAD proposed. The other methods are single points on that structure. The electrodes are strained onto the film, by amounts and in cells that can differ between members. An alloy is one ordered arrangement. A stack with an electrode of pure Fe, Co or Ni has collinear spin, and any other has no spin, even if it's magnetic. A barrier is the distance from the Fermi level to the film's band edge, extrapolated to its outermost cations along the straight line of the electrostatic potential at its middle's atoms, whose slope is the field. In a polar (001) fluorite that line is fitted with a tail from each face, which falls to 31% a plane, so its field is the one that the middle would have without the faces' distortions. The effective screening length is ε₀ times the barrier's change on switching, over the displacement field's. A cubic electrode on a perovskite starts from one registry in both polarities, and otherwise each polarity has its own lowest interfaces. A change in their bonding can outweigh the imperfect screening, and reverse the sign. The barriers' changes on switching also miss our mark. Eight are a mean of 0.7 eV (130%) from measured ones, which is worse than guessing no change. SrRuO₃'s screening length on BaTiO₃ is 2.1 and 3.4 times two measured ones. An electrode twice as thick moved two stacks' changes by 0.05 eV (14 and 10%). Faces of nearly the same energy can have very different barriers, and the search can miss a lower one. Between HfO₂, Hf₀.₅Zr₀.₅O₂ and ZrO₂ on one electrode, beyond the usual shift between those films, 30% of the barriers differed by over 0.25 eV (14% of their mean), and the worst by 2.5 eV, which can reverse the change on switching. So such a difference may come from the face that was found, and not from the film or electrode."], "members": [{"member": "HfO₂", "note": "Its cell has 79 Å², with an electrode strained by up to 3%. The film is reconstructed at both faces, which can move a barrier by several tenths of an eV. It has doubts on a distorted electrode.", "r²SCAN+rVV10": -0.093}, {"member": "Hf₀.₅Zr₀.₅O₂", "note": "Its cell has 79 Å², with an electrode strained by up to 3%. The film is reconstructed at both faces, which can move a barrier by several tenths of an eV. It has doubts on a distorted electrode.", "r²SCAN+rVV10": -0.104}]}, {"quantity": "the field along the polarisation, in MV/cm", "methods_and_checks": ["Each is a shorted, periodic stack at 0 K, relaxed in r²SCAN+rVV10 in VASP from one domain, with interfaces that the learned potential PET-MAD proposed. The other methods are single points on that structure. The electrodes are strained onto the film, by amounts and in cells that can differ between members. An alloy is one ordered arrangement. A stack with an electrode of pure Fe, Co or Ni has collinear spin, and any other has no spin, even if it's magnetic. A barrier is the distance from the Fermi level to the film's band edge, extrapolated to its outermost cations along the straight line of the electrostatic potential at its middle's atoms, whose slope is the field. In a polar (001) fluorite that line is fitted with a tail from each face, which falls to 31% a plane, so its field is the one that the middle would have without the faces' distortions. A cubic electrode on a perovskite starts from one registry in both polarities, and otherwise each polarity has its own lowest interfaces. A change in their bonding can outweigh the imperfect screening, and reverse the sign. The barriers' changes on switching also miss our mark. Eight are a mean of 0.7 eV (130%) from measured ones, which is worse than guessing no change. SrRuO₃'s screening length on BaTiO₃ is 2.1 and 3.4 times two measured ones. An electrode twice as thick moved two stacks' changes by 0.05 eV (14 and 10%). Faces of nearly the same energy can have very different barriers, and the search can miss a lower one. Between HfO₂, Hf₀.₅Zr₀.₅O₂ and ZrO₂ on one electrode, beyond the usual shift between those films, 30% of the barriers differed by over 0.25 eV (14% of their mean), and the worst by 2.5 eV, which can reverse the change on switching. So such a difference may come from the face that was found, and not from the film or electrode."], "members": [{"member": "HfO₂", "note": "Its cell has 79 Å², with an electrode strained by up to 3%. The film is reconstructed at both faces, which can move a barrier by several tenths of an eV. It has doubts on a distorted electrode.", "r²SCAN+rVV10": 8.38, "PBEsol": 7.73, "LDA": 7.62, "RPBE": 7.92, "TASK": 9.15}, {"member": "Hf₀.₅Zr₀.₅O₂", "note": "Its cell has 79 Å², with an electrode strained by up to 3%. The film is reconstructed at both faces, which can move a barrier by several tenths of an eV. It has doubts on a distorted electrode.", "r²SCAN+rVV10": 10.22, "PBEsol": 9.44, "LDA": 9.34, "RPBE": 9.54, "TASK": 11.04}], "agreement": {"margin": 0.3, "all methods": {"on_each_member's_sign": {"agree": 2, "disagree": 0}, "on_each_pair's_order": {"agree": 1, "disagree": 0}}, "PBEsol against r²SCAN+rVV10": {"on_each_member's_sign": {"agree": 2, "disagree": 0}, "on_each_pair's_order": {"agree": 1, "disagree": 0}, "mean_difference": -0.715, "mean_absolute_difference_as_percent_of_the_mean_size": 7.7, "mean_absolute_difference_in_changes_between_members_as_percent_of_their_mean_size": 7.1}, "LDA against r²SCAN+rVV10": {"on_each_member's_sign": {"agree": 2, "disagree": 0}, "on_each_pair's_order": {"agree": 1, "disagree": 0}, "mean_difference": -0.82, "mean_absolute_difference_as_percent_of_the_mean_size": 8.8, "mean_absolute_difference_in_changes_between_members_as_percent_of_their_mean_size": 6.5}, "RPBE against r²SCAN+rVV10": {"on_each_member's_sign": {"agree": 2, "disagree": 0}, "on_each_pair's_order": {"agree": 1, "disagree": 0}, "mean_difference": -0.57, "mean_absolute_difference_as_percent_of_the_mean_size": 6.1, "mean_absolute_difference_in_changes_between_members_as_percent_of_their_mean_size": 12.0}, "TASK against r²SCAN+rVV10": {"on_each_member's_sign": {"agree": 2, "disagree": 0}, "on_each_pair's_order": {"agree": 1, "disagree": 0}, "mean_difference": 0.795, "mean_absolute_difference_as_percent_of_the_mean_size": 8.5, "mean_absolute_difference_in_changes_between_members_as_percent_of_their_mean_size": 2.7}}}]}